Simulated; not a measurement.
{"fragment": "Al(CH3CH(CH2)CH3)2(dmap)", "formula": "AlC13H30NO", "abbreviations": {"CH3CH(CH2)CH3": "isobutyl, C4H9", "dmap": "1-dimethylamino-2-propoxide, C5H12NO"}, "face": "NiAl(110)", "about": "Part of a network of reactions for the thermal atomic layer deposition of NiAl on itself. The slab was cut from the crystal at rev-vdW-DF2's lattice (a = 2.881 Å), and is 6.2 Å thick, with its lowest 50% of atoms held and Al and Ni outermost. In rev-vdW-DF2 it had the lowest surface energy of 8 endings of 5 low-index faces that aren't polar, each in its smallest cell, at chemical potentials midway between those of the film's equilibria with its two neighbouring solids. In rev-vdW-DF2's tests of this slab with Cl, CO and an adatom, a finer k-mesh than the energies' moved an energy of adsorption by up to 0.02 eV (1.2%), a wider cell (where the site was the same) by 0.01 eV (1.1%), and more held layers by 0.04 eV (2.9%), where the percentages are of those energies' mean size.", "method": "Plane-wave PAW DFT. rev-vdW-DF2 made the structures and vibrations, from starts that learned potentials proposed, and r²SCAN+rVV10, optB88-vdW and RPBE are single points on those structures. optB88-vdW is close kin to rev-vdW-DF2, so their agreement shows little, and RPBE has no dispersion, so it binds large fragments too weakly. A star marks what is adsorbed. Each fragment is alone in its cell on a clean face, where a film that grows is crowded and rough. Energies are electronic, with no zero-point energy unless they say so. The slab is Al56Ni56, with its lowest 56 atoms held, in a cell of 1.64 nm² by 25 Å, with a dipole correction. Its k-mesh is 2×2 shifted for structures and 3×3 for energies, which are extrapolated from a Gaussian smearing of 0.2 eV. Each energy had a search for lower electronic states. rev-vdW-DF2's also tested for a magnet, and the other methods have spin only where it found one. Free molecules and solids were relaxed in rev-vdW-DF2 too, in cells and meshes of their own, and each method has one cutoff for them and the slab. Atoms count as bonded within 1.22 times the sum of their covalent radii plus 0.1 Å, and hollows of different stacking aren't told apart. Wavenumbers are with the slab held still, so by the reduced mass the stretch of a bond to one of its atoms is too low, by up to about half where that atom is much the lighter.", "search": "The learned potential PET-MAD relaxed 112 starts, which were made by docking it at random sites. It then tried 96 changes to the lowest. Another learned potential relaxed 144 more starts. DFT relaxed 4 of the proposed structures.", "known_errors": ["Against 9 binding energies of H, O and small molecules on Ru, Rh and Ir, derived from measurements, the mean absolute error was 0.33 eV (29% of the mean size) in rev-vdW-DF2, 0.49 (43%) in r²SCAN+rVV10, 0.33 (29%) in optB88-vdW and 0.29 (25%) in RPBE. In rev-vdW-DF2, all of them were too strong. RPBE's error is mostly that of NH₃ and two alkanes, which it binds too weakly or not at all. In rev-vdW-DF2, 7 differences between them of over 0.2 eV (0.61 on average) were 25% off, and 100% had the right sign. So rev-vdW-DF2 missed our pass mark (0.2 eV and 25%, with differences under 50% off and 85% right in sign). Trends between faces are barely tested. No measured case had a halogen, a precursor or a large ligand, or was on Mo or a compound.", "In all 26 whole reactions that were checked against tabulated enthalpies (of metal halides, carbonyls and RuO₄), all four methods put the way from the gaseous precursor to the film too far uphill, by a mean 1.6 to 1.9 eV a molecule (47% to 57% of the mean size). Their spread doesn't show this error, and how it's shared among the steps is unknown.", "A random 75 early fragments were searched again, about three times as hard and from another seed. In rev-vdW-DF2 that found a state over 0.1 eV lower (3% of a mean formation energy) in 6 of them, by at most 0.8 eV. The larger ones among them had had about 50 to 65 starts on PET-MAD, where later ones have 112."], "first_starts_that_became_something_else_on_PET-MAD": {"Al(CH3CH(CH2)CH3)(dmap)* + CH3CH(CH2)CH3*": 3}, "adsorption_energy_eV": {"reaction": "Al(CH3CH(CH2)CH3)2(dmap)(g) → Al(CH3CH(CH2)CH3)2(dmap)*", "rev-vdW-DF2": -1.83, "r²SCAN+rVV10": -1.96, "optB88-vdW": -2.03, "RPBE": 0.35, "range": "2.38 eV, 154% of their mean size (0.20 eV without RPBE)", "signs": "differ, but only by RPBE's"}, "formation_energy_eV": {"reaction": "Al(solid) + 13 CH4(g) + H2O(g) + NH3(g) → Al(CH3CH(CH2)CH3)2(dmap)* + 13.5 H2(g)", "rev-vdW-DF2": 6.25, "r²SCAN+rVV10": 7.24, "optB88-vdW": 5.71, "RPBE": 11.29, "range": "5.58 eV, 73% of their mean size (1.53 eV without RPBE)", "signs": "agree"}, "desorption": {"about": "Whole, by detailed balance with an ideal gas, assuming that every collision sticks with no barrier, on 15 sites a nm². It may react sooner. The adsorbate's atoms vibrate harmonically on a rigid slab, with imaginary modes and those under 50 cm⁻¹ raised to that, which understates the entropy of what is loosely bound.", "°C": [200, 300, 400], "rev-vdW-DF2_zero_point_change_on_adsorbing_eV": -0.02, "free_energy_of_adsorption_at_10_Pa_eV": {"rev-vdW-DF2": [-0.32, -0.01, 0.29], "r²SCAN+rVV10": [-0.45, -0.14, 0.16], "optB88-vdW": [-0.52, -0.21, 0.1]}, "log10_rate_constant_per_s": {"rev-vdW-DF2": [0.3, 3.5, 5.8], "r²SCAN+rVV10": [-1.1, 2.4, 4.9], "optB88-vdW": [-1.8, 1.8, 4.4], "range": [2.1, 1.7, 1.4]}, "unbound_at_this_structure_or_too_weakly_bound_for_a_rate_in": ["RPBE"]}, "in_rev-vdW-DF2": {"bonded": "Al to 1 Al and 1 Ni; O to 1 Al; N to 1 Al", "bonds_to_the_slab_Å": {"Al1–Ni(s)": [2.51], "Al1–Al(s)": [3.01], "O34–Al(s)": [1.87], "N38–Al(s)": [2.31]}, "own_bonds_Å": {"Al1–C2": 2.02, "C2–C5": 1.54, "C5–C7": 1.53, "C5–C11": 1.53, "Al1–C15": 2.01, "C15–C18": 1.53, "C18–C20": 1.53, "C18–C24": 1.53, "C28–C32": 1.52, "Al1–O34": 1.91, "C32–O34": 1.45, "C32–C35": 1.53, "C35–N38": 1.49, "N38–C39": 1.48, "N38–C43": 1.48}, "bader_charge_e": -0.35, "bader_charges_e": {"Al1": 2.18, "C2": -0.66, "C5": 0.09, "C7": 0.02, "C11": 0.02, "C15": -0.64, "C18": 0.07, "C20": 0.02, "C24": 0.01, "C28": 0.02, "C32": 0.46, "O34": -1.44, "C35": 0.29, "N38": -1.07, "C39": 0.28, "C43": 0.28}, "work_function_eV": {"clean": 4.87, "with_it": 4.05}, "d_band_centre_of_the_bonded_atoms_when_clean_eV": -1.54, "largest_move_of_a_slab_atom_Å": 0.36, "wavenumbers_cm-1": "34 47 51 54 65 70 78 79 87 106 109 122 127 141 143 166 185 210 220 237 242 247 252 269 275 279 285 300 314 327 340 376 382 405 411 418 435 444 469 509 565 577 618 629 645 801 808 819 848 888 895 906 915 922 930 938 940 981 984 996 998 1039 1045 1046 1073 1085 1120 1139 1142 1148 1153 1154 1165 1179 1191 1213 1264 1276 1279 1292 1298 1311 1337 1340 1342 1357 1358 1360 1369 1379 1381 1387 1408 1418 1421 1425 1428 1430 1432 1433 1439 1440 1442 1442 1443 1444 1451 1453 2596 2830 2831 2857 2875 2896 2900 2900 2905 2905 2912 2914 2917 2922 2946 2963 2972 2978 2978 2979 2983 2986 2990 2993 2998 3013 3020 3023 3024 3027", "poses_and_their_eV_above_it_on_the_structures_mesh": [["Al to 1 Al and 1 Ni; O to 1 Al; N to 1 Al", 0.0], ["Al to 2 Al and 1 Ni; O to 1 Al; N to 1 Al", 0.14], ["O to 1 Al", 0.25]], "structure_Å": "Al1 0.00 0.00 2.28; C2 1.72 -0.65 3.12; H3 1.98 -1.56 2.54; H4 2.56 0.05 2.89; C5 1.77 -1.04 4.61; H6 0.90 -1.69 4.82; C7 1.68 0.17 5.53; H8 2.53 0.85 5.38; H9 1.68 -0.13 6.59; H10 0.75 0.75 5.36; C11 3.04 -1.85 4.92; H12 3.07 -2.16 5.98; H13 3.94 -1.24 4.71; H14 3.09 -2.75 4.29; C15 -1.68 -0.46 3.28; H16 -1.47 -0.33 4.36; H17 -2.44 0.31 3.03; C18 -2.29 -1.85 3.07; H19 -2.42 -2.00 1.96; C20 -3.69 -1.99 3.68; H21 -4.14 -2.97 3.45; H22 -4.37 -1.21 3.29; H23 -3.65 -1.88 4.78; C24 -1.38 -2.97 3.55; H25 -1.81 -3.96 3.34; H26 -1.21 -2.90 4.64; H27 -0.39 -2.93 3.06; C28 -0.98 2.93 3.99; H29 -0.95 3.84 4.61; H30 -1.98 2.86 3.54; H31 -0.83 2.06 4.65; C32 0.07 3.01 2.90; H33 -0.14 3.91 2.28; O34 -0.04 1.89 2.00; C35 1.51 3.09 3.41; H36 1.95 2.08 3.36; H37 1.53 3.40 4.48; N38 2.39 4.02 2.65; C39 2.04 5.41 3.03; H40 0.99 5.62 2.78; H41 2.67 6.11 2.47; H42 2.20 5.55 4.12; C43 3.78 3.76 3.09; H44 4.46 4.50 2.65; H45 3.85 3.82 4.19; H46 4.09 2.76 2.75; Al(s) -0.08 2.11 0.14; Ni(s) -0.08 -0.41 -0.19; Al(s) 2.31 3.82 0.35"}, "run_times": ["a search for a fragment's poses with the learned potential PET-MAD (158 atoms): 1,388 s on 16 vCPUs (AMD EPYC).", "relaxations with a learned potential, and not DFT (158 atoms): 33 s on one shared H100.", "rev-vdW-DF2 relaxation of a slab, 5 runs (112 to 158 atoms): 39 to 1,911 s each on 16 vCPUs (AMD EPYC, Intel Xeon).", "rev-vdW-DF2 single point on a slab, with a search for lower electronic states, 3 runs (112 to 158 atoms): 30 to 365 s each on 16 vCPUs (AMD EPYC).", "r²SCAN+rVV10 single point on a slab, with a search for lower electronic states, 2 runs (112 to 158 atoms): 181 to 246 s each on 16 vCPUs (AMD EPYC).", "optB88-vdW single point on a slab, with a search for lower electronic states, 2 runs (112 to 158 atoms): 49 to 297 s each on 16 vCPUs (AMD EPYC, Intel Xeon).", "RPBE single point on a slab, with a search for lower electronic states, 2 runs (112 to 158 atoms): 39 to 160 s each on 16 vCPUs (AMD EPYC, Intel Xeon).", "rev-vdW-DF2 force constants of an adsorbate by finite differences in the DFT code, 8 runs (158 atoms): 868 to 2,962 s each on 16 vCPUs (AMD EPYC, Intel Xeon)."]}